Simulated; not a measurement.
{"formula": "Cs3In5Ga4", "space_group": "I-4m2", "property": "band gap", "method": {"name": "HSE06, without phonons or spin–orbit coupling, but for the values that name the coupling", "program": "dft", "known_error": "In our tests on 27 semiconductors to which it gave under 1 eV, HSE06 missed the measured gap by 0.2 eV on average."}, "notes": ["HSE06's band edges were sought on its k-mesh, at points where the ground state's bands lie at or near their edges, and where its own levels pointed to a narrower gap. So a place that symmetry doesn't fix is usually taken from those bands, and is only rough.", "Coordinates of k are in the reciprocal axes of the conventional cell."], "values": {"band_gap_eV": 0.47, "gap_type": "indirect", "valence_top_at": "near k = (0.43, 0.43, 0.02)", "conduction_bottom_at": "near k = (0.59, 0.41, 0)", "least_direct_gap_eV": 0.66, "least_direct_gap_at": "near k = (0.4, 0.4, 1)", "band_gap_with_spin_orbit_eV": 0.46}, "structure": {"cell": {"a": 6.844, "c": 16.014}, "sites": [["Cs", "2a", 0, 0, 0], ["Cs", "4f", 0, 0.5, 0.1256], ["In", "2b", 0, 0, 0.5], ["In", "8i", 0.209, 0, 0.223], ["Ga", "8i", 0.3198, 0, 0.3946]], "relaxed_in": "r²SCAN", "starting_structure": "a calculated one from the Open Quantum Materials Database"}, "ground_state": {"method": "r²SCAN", "program": "dft", "energy_above_hull_meV_per_atom": 0, "band_gap_eV": 0.31, "magnetic_order": "none"}, "notes_on_the_results": {"notes": ["At their nearest, the two edges' k-points lie 0.15 Å⁻¹ apart.", "The gap with spin–orbit coupling is HSE06's, less the 0.01 eV that the coupling takes from the gap in r²SCAN on this structure."]}, "run_times": {"this_property": ["HSE06 single point with band energies (12 atoms, 75 k-points, bands at 9 k-points): 40 s on 16 vCPUs (AMD EPYC).", "r²SCAN+SOC single point with band energies (12 atoms, 36 k-points, with a search for the band edges over many further k-points): 57 s on 16 vCPUs (Intel Xeon).", "Together these used 26 vCPU-minutes.", "Of these, the runs added for a study of the band edges with spin–orbit coupling (methods run: r²SCAN+SOC) used 15 vCPU-minutes.", "A calculation may also rest on runs that weren't added for it."]}}